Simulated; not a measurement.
{"formula": "TeO2", "space_group": "P4_12_12", "property": "a dopant's or impurity's charge states, levels and formation energy", "of": {"defect": "interstitial Ru"}, "series": ["Guests between the atoms in TeO2 (P4_12_12)", "Ru between the atoms in different crystals"], "results": {"r²SCAN": {"method": {"name": "r²SCAN supercell at one k-point, searched from several starting structures in PBEsol, corrected for its size, and set against HSE06's band edges", "program": "VASP 6.6.1 for the supercells and the alignment of the band edges, and our DFT code for the host's permittivities, gap in HSE06 and competing phases, with our own scripts for the search, the relaxations and the size correction", "known_error": "As it's run here, against 10 measured levels of interstitials (all in Si or Ge), this method was 0.08 eV off on average, or 7% of the gap (18% at worst), where guessing mid-gap is 27% off. Any that it didn't find in the gap (2) count as at its edge. That passed our mark. As it's run here, against 33 measured levels of 4d and 5d metals on a site (21 in Si or Ge), this method was 0.18 eV off on average, or 14% of the gap (35% at worst), and mostly too high, where guessing mid-gap is 26% off. Any that it didn't find in the gap (5) count as at its edge. That passed our mark. The tests of the method as it's run here weren't blind: the calculation, and our rules for which values count, were refined after results on those cases had been seen, though nothing was fitted to them. Formation energies were checked only for 8 interstitial 3d metals in Si, and were 0.43 eV (16%) from measured ones on average, and mostly too low.", "formation_energies": "They are VASP's, and aren't shifted to our DFT code's, since no repeat in that code gave one. Only one of the host's elements is set by our DFT code's formation energy of the host. VASP's PAW files here are lighter, and on 247 binary compounds such files' formation energies differed from our DFT code's by 2% on average, but by up to 0.6 eV an ion in oxides."}, "values": {"stable_charges": null, "transition_levels": null, "formation_energy_with_fermi_level_at_valence_band_top_eV": null, "formation_energy_with_fermi_level_in_mid_gap_eV": null}}, "HSE06": {"method": {"name": "HSE06 supercell at one k-point, with the atoms relaxed from where r²SCAN left them after a search in PBEsol, and also from where the other hybrid did, and corrected for its size", "program": "Our DFT code, after the semilocal runs in VASP 6.6.1, with our own scripts for the search, the relaxations and the size correction", "known_error": "As it's run here, against 9 measured levels of interstitials (all in Si or Ge), this method was 0.13 eV off on average, or 12% of the gap (28% at worst), where guessing mid-gap is 26% off. Any that it didn't find in the gap (2) count as at its edge. That missed our pass mark, since it lacked over a fifth of the levels. It gave no value for 1 more. As it's run here, against 33 measured levels of 4d and 5d metals on a site (21 in Si or Ge), this method was 0.12 eV off on average, or 10% of the gap (32% at worst), and mostly too high, where guessing mid-gap is 26% off. Any that it didn't find in the gap (6) count as at its edge. That passed our mark. The tests of the method as it's run here weren't blind: the calculation, and our rules for which values count, were refined after results on those cases had been seen, though nothing was fitted to them."}, "values": {"stable_charges": null, "transition_levels": null}}, "DD-RSH-CAM": {"method": {"name": "DD-RSH-CAM supercell at one k-point, with the atoms relaxed from where r²SCAN left them after a search in PBEsol, and corrected for its size", "program": "Our DFT code, after the semilocal runs in VASP 6.6.1, with our own scripts for the search, the relaxations and the size correction", "known_error": "As it's run here, against 9 measured levels of interstitials (all in Si or Ge), this method was 0.23 eV off on average, or 20% of the gap (54% at worst), and mostly too high, where guessing mid-gap is 26% off. Any that it didn't find in the gap (2) count as at its edge. That missed our pass mark, since it lacked over a fifth of the levels. It gave no value for 1 more. As it's run here, against 31 measured levels of 4d and 5d metals on a site (21 in Si or Ge), this method was 0.17 eV off on average, or 13% of the gap (32% at worst), and mostly too high, where guessing mid-gap is 25% off. Any that it didn't find in the gap (6) count as at its edge. That passed our mark. It gave no value for 2 more. The tests of the method as it's run here weren't blind: the calculation, and our rules for which values count, were refined after results on those cases had been seen, though nothing was fitted to them."}, "values": {"stable_charges": null, "transition_levels": null}}}, "explaining_quantities": {"about": "These are for the first supercell, and the charges that came out stable, except those whose energy is only an estimate. Each functional relaxes from the last one's structure, and stops once it's predicted to gain under 8 meV more (16 in r²SCAN, after its first step), so distances may be a few hundredths of an Å off its own minimum, or still the last one's. One k-point can split bonds that should be equal, by as much as 6% for a soft centre in a narrow gap, and so a splitting of that size doesn't show a real distortion. A guest's move off its site may be false too. Orbitals are Kohn–Sham ones at the supercell's one k-point, which misses the band edges, and count from that functional's own valence-band top with no correction for the cell's charge, so they aren't transition levels. The nearest atoms needn't all be bonded.", "host_band_edges_on_r²SCAN's_structure_with_the_mean_potentials_aligned": {"r²SCAN": {"valence_band_top_eV": 0.0, "conduction_band_bottom_eV": 3.41}, "HSE06": {"valence_band_top_eV": -0.56, "conduction_band_bottom_eV": 3.61}}, "r²SCAN": {"moments_and_shares": "within VASP's atomic spheres", "by_charge": {"+5": {"is_settled": false, "nearest_atoms_Å": {"O": [1.78, 1.82, 1.95, 1.96, 2.23]}, "largest_move_of_a_host_atom_Å": 0.88, "the_cell's_moment_μB": 1, "moment_on_the_guest_μB": 0.63, "highest_filled_orbital": {"eV": 0.32, "percent_on_the_guest": 58}, "lowest_empty_orbital": {"eV": 0.93, "percent_on_the_guest": 60}}, "+4": {"is_settled": false, "nearest_atoms_Å": {"O": [1.93, 1.93, 1.99, 2.05, 2.12]}, "largest_move_of_a_host_atom_Å": 0.55, "the_cell's_moment_μB": 2, "moment_on_the_guest_μB": 1.45, "highest_filled_orbital": {"eV": 0.39, "percent_on_the_guest": 65}, "lowest_empty_orbital": {"eV": 1.17, "percent_on_the_guest": 71}}, "+3": {"is_settled": false, "nearest_atoms_Å": {"O": [1.96, 2.0, 2.06, 2.09, 2.18]}, "largest_move_of_a_host_atom_Å": 0.44, "the_cell's_moment_μB": 1, "moment_on_the_guest_μB": 0.8, "highest_filled_orbital": {"eV": 1.03, "percent_on_the_guest": 73}, "lowest_empty_orbital": {"eV": 2.01, "percent_on_the_guest": 75}}, "+2": {"is_settled": false, "nearest_atoms_Å": {"O": [2.01, 2.08, 2.09, 2.2, 2.22]}, "largest_move_of_a_host_atom_Å": 0.42, "the_cell's_moment_μB": 0, "highest_filled_orbital": {"eV": 1.53, "percent_on_the_guest": 77}, "lowest_empty_orbital": {"eV": 2.93, "percent_on_the_guest": 48}}, "+1": {"is_settled": false, "nearest_atoms_Å": {"O": [2.05, 2.11, 2.13, 2.23], "Te": [2.53]}, "largest_move_of_a_host_atom_Å": 0.55, "the_cell's_moment_μB": 1, "moment_on_the_guest_μB": 0.62, "highest_filled_orbital": {"eV": 1.51, "percent_on_the_guest": 84}, "lowest_empty_orbital": {"eV": 2.42, "percent_on_the_guest": 55}}, "0": {"is_settled": false, "nearest_atoms_Å": {"O": [2.08, 2.11, 2.17, 2.19], "Te": [2.49, 2.51]}, "largest_move_of_a_host_atom_Å": 0.64, "the_cell's_moment_μB": 0, "highest_filled_orbital": {"eV": 1.77, "percent_on_the_guest": 62}, "lowest_empty_orbital": {"eV": 3.45}}, "-2": {"is_settled": false, "nearest_atoms_Å": {"O": [1.95, 2.15], "Te": [2.4]}, "largest_move_of_a_host_atom_Å": 0.92, "the_cell's_moment_μB": 0, "highest_filled_orbital": {"eV": 1.34, "percent_on_the_guest": 67}, "lowest_empty_orbital": {"eV": 3.21, "percent_on_the_guest": 37}}}}, "HSE06": {"moments_and_shares": "Hirshfeld's and Voronoi's, in our DFT code", "by_charge": {"+5": {"is_settled": false, "nearest_atoms_Å": {"O": [1.74, 1.78, 1.92, 1.92]}, "largest_move_of_a_host_atom_Å": 0.9, "the_cell's_moment_μB": 1, "moment_on_the_guest_μB": 0.65, "highest_filled_orbital": {"eV": -0.01, "percent_on_the_guest": 10}, "lowest_empty_orbital": {"eV": 1.8, "percent_on_the_guest": 52}}, "+4": {"is_settled": false, "nearest_atoms_Å": {"O": [1.89, 1.89, 1.96, 2.02, 2.1]}, "largest_move_of_a_host_atom_Å": 0.57, "the_cell's_moment_μB": 2, "moment_on_the_guest_μB": 1.46, "highest_filled_orbital": {"eV": 0.02, "percent_on_the_guest": 41}, "lowest_empty_orbital": {"eV": 2.17, "percent_on_the_guest": 62}}, "+3": {"is_settled": false, "nearest_atoms_Å": {"O": [1.93, 1.98, 2.03, 2.07, 2.16]}, "largest_move_of_a_host_atom_Å": 0.44, "the_cell's_moment_μB": 1, "moment_on_the_guest_μB": 0.8, "highest_filled_orbital": {"eV": 0.66, "percent_on_the_guest": 55}, "lowest_empty_orbital": {"eV": 3.16, "percent_on_the_guest": 63}}, "+2": {"is_settled": false, "nearest_atoms_Å": {"O": [1.99, 2.06, 2.07, 2.19, 2.19]}, "largest_move_of_a_host_atom_Å": 0.42, "the_cell's_moment_μB": 0, "highest_filled_orbital": {"eV": 1.33, "percent_on_the_guest": 66}, "lowest_empty_orbital": {"percent_on_the_guest": 29}}, "0": {"is_settled": false, "nearest_atoms_Å": {"O": [2.06, 2.08, 2.15, 2.17], "Te": [2.41]}, "largest_move_of_a_host_atom_Å": 0.74, "the_cell's_moment_μB": 0, "highest_filled_orbital": {"eV": 1.59, "percent_on_the_guest": 47}, "lowest_empty_orbital": {"eV": 4.28, "percent_on_the_guest": 13}}, "-2": {"is_settled": false, "nearest_atoms_Å": {"O": [1.94, 2.13], "Te": [2.41]}, "largest_move_of_a_host_atom_Å": 0.9, "the_cell's_moment_μB": 0, "highest_filled_orbital": {"eV": 1.17, "percent_on_the_guest": 57}, "lowest_empty_orbital": {"eV": 4.05, "percent_on_the_guest": 26}}}}}, "structure": {"host": {"relaxed_in": "r²SCAN", "relaxed_by": "our DFT code", "cell": {"a": 4.844, "c": 7.703}, "sites": [["Te", "4a", 0.0299, 0.0299, 0], ["O", "8b", 0.1388, 0.2619, 0.1841]], "starting_structure": "a measured one from the Crystallography Open Database"}, "defect_in_r²SCAN": {"supercell_vectors_Å": [[-9.689, 0.0, 0.0], [0.0, -9.689, 0.0], [-4.844, -4.844, 7.703]], "the_16_nearest_atoms_from_the_guest_by_charge_Å": {"+5, not settled": [["O", 0.39, -1.74, 0.01], ["O", 1.52, 0.69, -0.73], ["O", -1.07, 1.36, 0.9], ["O", 1.04, 0.16, 1.65], ["O", -1.08, -0.72, -1.81], ["Te", 2.84, -0.11, 0.98], ["Te", -3.03, -0.26, 0.42], ["Te", -0.03, 2.59, -1.73], ["Te", -0.14, 2.24, 2.42], ["Te", -0.02, -2.83, -1.75], ["O", 0.62, 3.47, -0.2], ["O", -1.74, -1.4, 2.8], ["O", -3.33, 0.9, -1.03], ["Te", -0.28, -2.9, 2.31], ["O", 1.13, -2.01, -2.97], ["O", -1.59, -3.38, 1.03]], "+4, not settled": [["O", 0.93, -1.68, -0.14], ["O", 1.65, 0.75, -0.66], ["O", 1.08, 0.12, 1.67], ["O", -1.0, 1.51, 0.96], ["O", -0.86, -0.77, -1.78], ["Te", -2.74, -0.24, 0.5], ["Te", 2.81, -0.19, 0.83], ["Te", 0.22, 2.55, -1.62], ["Te", 0.36, -2.83, -1.59], ["Te", 0.0, 2.24, 2.45], ["O", -3.11, 0.89, -0.95], ["O", -1.54, -1.43, 2.86], ["O", 0.79, 3.51, -0.11], ["O", -1.26, -3.35, 1.01], ["Te", -0.04, -2.88, 2.37], ["Te", -2.1, -0.26, -3.19]], "+3, not settled": [["O", 1.01, -1.67, -0.14], ["O", 1.7, 0.76, -0.73], ["O", 1.16, 0.21, 1.69], ["O", -1.02, 1.54, 0.98], ["O", -0.82, -0.79, -1.86], ["Te", -2.65, -0.19, 0.47], ["Te", 2.81, -0.11, 0.74], ["Te", 0.3, 2.52, -1.61], ["Te", 0.41, -2.77, -1.6], ["Te", 0.05, 2.24, 2.41], ["O", -3.05, 0.92, -0.99], ["O", -1.48, -1.41, 2.85], ["O", 0.85, 3.5, -0.11], ["O", -1.19, -3.31, 0.99], ["Te", 0.02, -2.83, 2.35], ["Te", -2.04, -0.25, -3.25]], "+2, not settled": [["O", -1.16, -1.63, 0.2], ["O", -1.75, 0.82, 0.77], ["O", -1.2, 0.28, -1.69], ["O", 0.72, -0.76, 1.94], ["O", 1.02, 1.74, -0.92], ["Te", 2.5, -0.07, -0.48], ["Te", -2.79, -0.06, -0.65], ["Te", -0.37, 2.53, 1.53], ["Te", -0.53, -2.71, 1.62], ["Te", -0.08, 2.28, -2.38], ["O", 3.0, 0.99, 0.97], ["O", 1.47, -1.41, -2.88], ["O", 1.07, -3.28, -0.98], ["Te", -0.09, -2.73, -2.36], ["O", -0.94, 3.53, 0.03], ["Te", 1.96, -0.21, 3.28]], "+1, not settled": [["O", -0.15, -1.34, -1.54], ["O", 1.59, -1.35, 0.3], ["O", -0.3, 0.96, 1.88], ["O", -2.14, 0.6, 0.07], ["Te", -1.92, -0.7, 1.48], ["Te", 1.24, 2.09, -0.73], ["O", 2.99, 0.98, -0.23], ["Te", -1.41, -0.63, -2.78], ["Te", 1.16, -2.91, -0.81], ["O", 0.27, 0.62, -3.2], ["O", 2.22, 0.19, 2.55], ["Te", 3.38, -0.27, 1.14], ["O", 1.61, 3.2, 0.74], ["Te", 0.9, 1.72, 3.1], ["O", -0.13, 3.63, -1.23], ["O", -0.26, -3.51, 1.7]], "0, not settled": [["O", -0.03, -1.34, -1.59], ["O", -0.23, 0.96, 1.86], ["O", 1.66, -1.37, 0.31], ["O", -2.13, 0.53, 0.1], ["Te", -1.81, -0.87, 1.48], ["Te", 1.32, 1.98, -0.81], ["Te", -1.3, -0.65, -2.82], ["Te", 1.22, -2.9, -0.82], ["O", 3.15, 0.9, -0.28], ["O", 0.37, 0.59, -3.26], ["O", 2.32, 0.17, 2.5], ["O", 1.71, 3.09, 0.67], ["Te", 1.01, 1.7, 3.04], ["Te", 3.48, -0.33, 1.1], ["O", -0.03, 3.58, -1.27], ["O", -3.37, -1.83, 0.58]], "-2, not settled": [["O", 1.75, -0.61, -0.6], ["O", -1.29, 1.37, 1.03], ["Te", -0.22, 0.71, -2.28], ["Te", -1.94, -1.49, -0.22], ["Te", -0.46, 0.34, 2.52], ["O", -1.68, -1.33, -2.18], ["O", -2.11, -1.01, 2.17], ["O", 1.51, 1.62, -2.29], ["O", 0.76, 1.91, 2.68], ["Te", 2.7, -2.12, 0.04], ["O", -0.98, 3.17, -1.09], ["O", -0.61, -3.48, 0.37], ["O", -3.55, -0.13, -0.45], ["O", 0.55, -0.63, -3.51], ["O", 0.86, -2.65, 2.44], ["Te", -2.41, 2.82, 0.1]]}}}, "notes": {"on all the methods": ["Charges from +5 to −4 were calculated, in a supercell of 48 atoms whose images lie 9.7 Å apart. There, at one mean-value k-point, away from Γ, VASP relaxed 54 defect structures with PBEsol, and then, with r²SCAN, the best at each charge that the defect held. A relaxation stops, often at its first step in the second functional, once it is predicted to gain under 4 meV more in the first or 8 meV in the second (16 after its first step), and that gain is counted. One that runs out of steps may have up to 50 meV left. The size correction (after Kumagai and Oba) uses a static permittivity of 19 to 24 by axis.", "Only its likeliest places were calculated, so a lower one may have been missed.", "A guest that takes a host atom's site, and leaves that atom between the others, can count as this defect too, but the search often misses such forms. The values aren't compared with those of the two as separate defects, which may cost less.", "Every value leaves out spin–orbit coupling, which in r²SCAN narrows the host's gap by 0.09 eV (3%).", "The host was relaxed with its symmetry kept. On a coarser k-mesh that both codes took, VASP's gap with the supercell's PAW files differs from our DFT code's in HSE06 by +0.014 eV (+0.3%), and in DD-RSH-CAM by −0.061 eV (−1.2%). The conduction-band bottom is set by our DFT code's gap, so depths below it from VASP's cells would change by as much against VASP's own.", "DD-RSH-CAM's share of exact exchange comes from the electronic permittivity in r²SCAN, and wasn't made self-consistent. Fitted to the screening in the random-phase approximation on r²SCAN's bands, its inverse range is 1.34 Å⁻¹.", "The search can miss a lower structure. In the quickest 59 settled defects of a random sample, twelve further random starting structures at each charge that they held lowered the least energy at some Fermi level by over 0.1 eV in 8, in r²SCAN's first supercell, and by up to 1.3 eV (26% of that gap). This record's search had no such random structures.", "To scale any error here, 0.1 eV is 2.4% of this crystal's gap in HSE06. The tests and other runs of ours that the methods' notes cite mostly used earlier builds of the programs."], "on r²SCAN": ["The band edges are HSE06's, by our DFT code, 4.2 eV apart, with the top placed by VASP. Aligned by the mean electrostatic potential, HSE06's valence-band top lies 0.56 eV below r²SCAN's, and its conduction-band bottom 0.20 eV above r²SCAN's, whose gap is 3.41 eV with the supercell's settings. Unless it is said below, a deep level stays put while those edges move, so its depth changes by that edge's shift.", "The defect's levels aren't settled, since at a charge of −1, −3 and −4 a rearrangement reached the far half of the cell. Started from the same rearrangement, the perfect supercell gains nothing that matters in PBEsol, so the rearrangement is the defect's own, and reaches too far for this cell.", "The study goes on without counting those runs of the defect, so none of the numbers below is settled. That leaves no calculated state at a charge of −3 and −4, though one there may be stable. It may lie far lower, so any formation energy below may be far too high, and any charge beyond those that were calculated is a guess. It takes more than one electron at once (negative U), and there the charge −1 lies 0.38 eV higher.", "At a charge of +2, it has 5 O at 2.01 to 2.22 Å. At a charge of +1, with one unpaired electron and 66% of the atoms' spin on one Ru, it has 4 O at 2.05 to 2.23 Å. At a charge of +3, with one unpaired electron and 80% of the atoms' spin on one Ru, it has 5 O at 1.96 to 2.18 Å. At a charge of +4, with two unpaired electrons and 76% of the atoms' spin on one Ru, it has 5 O at 1.93 to 2.12 Å. At a charge of 0, it has 4 O at 2.08 to 2.19 Å and 2 Te at 2.50 Å.", "Where the energy is below zero, the defect would form until it had moved the Fermi level.", "At a charge of +3 the defect can capture an electron from the conduction-band bottom, which frees 2.27 eV. Its luminescence isn't settled, since its levels aren't, so these numbers are only for information. The atoms then move, by 3.3 amu^½ Å in mass-weighted distance, and give 0.71 eV to phonons, so the emission peaks at 1.55 eV. Of that relaxation, 0.30 eV is the correction for the cell's size, mostly for the ions' polarisation beyond it. The motion and its forces are only those within the cell. By the forces that set off that motion, the phonons' mean energy is 51 meV, and so the Huang–Rhys factor is 14. That makes the band 0.45 eV wide at half its height in the cold, and 0.52 eV at 300 K. The two states' parabolas cross 0.85 eV up, which is the classical barrier to capture without light. Any error in HSE06's gap passes into these energies.", "At a charge of +5, −1, −2, −3 and −4 at least one starting structure didn't settle, or moved atoms too far out for this cell, and is left out. Where Ru has a partly filled d or f shell, its levels are less sure, since r²SCAN misplaces such a shell. At a charge of +5 the correction for the cell's size is 3.3 eV. It takes the charge as a point, and hasn't been tested here at so high a charge, so what rests on that state is less sure than usual. The search stops at a charge of +5, though the defect may have more electrons to lose. So a level may be missing, and the formation energy too high where the Fermi level is low. Runs beyond it were made, but some didn't settle or moved atoms too far out for this cell.", "These further numbers aren't settled. States at a charge of −1, −3 and −4 aren't counted, since a rearrangement reached the far half of the cell. If they are counted, then by r²SCAN's own states, at +5, +4, +3, +2, +1, 0, −1, −2, −3 and −4, (0/−4) lies 1.31 eV below the conduction-band bottom, the uncounted state at a charge of −1 misses being stable by 0.23 eV and the uncounted state at a charge of −3 misses being stable by 0.80 eV.", "The chemical potentials rest on energies at 0 K in r²SCAN, by our DFT code, of the elements, the host and any competing phases, each relaxed within its symmetry and searched for lower magnetic states in small cells. Those phases were picked from lists of known and predicted crystals by earlier calculations and learned potentials' estimates, so one may have been missed. Unmeasured cells that seem to be only the host with a little of the guest weren't counted.", "Only the nearest neighbours are listed, so longer bonds may be left out."], "on HSE06": ["The defect's levels aren't settled, since at a charge of −1, −3 and −4 a rearrangement reached the far half of the cell. Started from the same rearrangement, the perfect supercell gains nothing that matters in PBEsol, so the rearrangement is the defect's own, and reaches too far for this cell. The study goes on without counting those runs of the defect, so none of the numbers below is settled. That leaves no calculated state at a charge of −3 and −4, though one there may be stable. It may lie far lower, so any formation energy below may be far too high, and any charge beyond those that were calculated is a guess.", "Our DFT code then relaxed the perfect cell and 13 of the defect's structures in HSE06, on the same lattice. The perfect cell's atoms moved by up to 0.02 Å, which gained 0.09 eV, and the defect's structures were given the same moves beforehand. The valence-band top and the gap of 4.20 eV are HSE06's by our DFT code for the crystal's own cell, whose atoms were relaxed likewise, but on a k-mesh and with its symmetry kept. That widened the gap by 0.03 eV.", "At each structure's end our DFT code searched for a lower electronic state, with the net spin free. The atoms were held in that search, so it can miss a state that is lower only once they have moved. For the states that count it found none more than 0.03 eV lower.", "At a charge of +2 the defect was also relaxed from the structure and spin that it has in DD-RSH-CAM, which gave no clearly lower state that it holds tightly.", "It takes more than one electron at once, but there the charge +1 lies 0.01 eV higher, so near that a negative U isn't shown. (0/−2) lies 2.88 eV above the valence-band top and 1.31 eV below the conduction-band bottom. It takes more than one electron at once (negative U), and there the charge −1 lies 0.46 eV higher.", "At a charge of +2, it has 5 O at 1.99 to 2.19 Å. At a charge of +3, with one unpaired electron and 78% of the atoms' spin on one Ru, it has 5 O at 1.93 to 2.16 Å. At a charge of +4, with two unpaired electrons and 73% of the atoms' spin on one Ru, it has 5 O at 1.89 to 2.10 Å. At a charge of 0, it has 4 O at 2.06 to 2.17 Å and 1 Te at 2.41 Å, and one Te atom has moved 0.7 Å away from it. At a charge of +5, with one unpaired electron and 62% of the atoms' spin on one Ru, it has 4 O at 1.74 to 1.92 Å, and one Te atom has moved 0.9 Å away from it.", "The defect's own relaxation in HSE06 gained 0.08 eV at +5, 0.07 eV at +4, 0.05 eV at +3, 0.04 eV at +2, 0.05 eV at +1, 0.19 eV at 0, 0.12 eV at −1 and 0.08 eV at −2.", "At a charge of +3 the defect can capture an electron from the conduction-band bottom, which frees 2.41 eV. Its luminescence isn't settled, since its levels aren't, so these numbers are only for information. The atoms then move, by 3.4 amu^½ Å in mass-weighted distance, and give 0.83 eV to phonons, so the emission peaks at 1.58 eV. Of that relaxation, 0.31 eV is the correction for the cell's size, mostly for the ions' polarisation beyond it. The motion and its forces are only those within the cell. By the forces that set off that motion, the phonons' mean energy is 57 meV, and so the Huang–Rhys factor is 14. That makes the band 0.51 eV wide at half its height in the cold, and 0.57 eV at 300 K. The two states' parabolas cross 0.76 eV up, which is the classical barrier to capture without light. Any error in HSE06's gap passes into these energies.", "At a charge of +5, −1, −2, −3 and −4 at least one starting structure didn't settle, or moved atoms too far out for this cell, and is left out. Where Ru has a partly filled d or f shell, its levels are less sure, since its starting structures and spins come from semilocal functionals, and a hybrid too can misplace such a shell. That near the valence-band top, and at so high a charge, (+5/+4) may not lie in the gap at all, given the error of the correction for the cell's size. At a charge of +5 the correction for the cell's size is 1.6 eV. It takes the charge as a point, and hasn't been tested here at so high a charge, so what rests on that state is less sure than usual. The search stops at a charge of +5, though the defect may have more electrons to lose. So a level may be missing where the Fermi level is low. Runs beyond it were made, but some didn't settle or moved atoms too far out for this cell.", "These further numbers aren't settled. States at a charge of −1, −3 and −4 aren't counted, since a rearrangement reached the far half of the cell before the hybrid's own relaxation. If they are counted, then by HSE06's own states, at +5, +4, +3, +2, +1, 0, −1, −2, −3 and −4, (0/−4) lies 1.39 eV below the conduction-band bottom, the uncounted state at a charge of −1 misses being stable by 0.20 eV and the uncounted state at a charge of −3 misses being stable by 1.00 eV.", "Only the nearest neighbours are listed, so longer bonds may be left out."], "on DD-RSH-CAM": ["The defect's levels aren't settled, since at a charge of −1, −3 and −4 a rearrangement reached the far half of the cell. Started from the same rearrangement, the perfect supercell gains nothing that matters in PBEsol, so the rearrangement is the defect's own, and reaches too far for this cell. The study goes on without counting those runs of the defect, so none of the numbers below is settled. That leaves no calculated state at a charge of −3 and −4, though one there may be stable. It may lie far lower, so any formation energy below may be far too high, and any charge beyond those that were calculated is a guess.", "Our DFT code then relaxed the perfect cell and twelve of the defect's structures in DD-RSH-CAM, on the same lattice. The perfect cell's atoms moved by up to 0.05 Å, which gained 0.74 eV, and the defect's structures were given the same moves beforehand. The valence-band top and the gap of 4.97 eV are DD-RSH-CAM's by our DFT code for the crystal's own cell, whose atoms were relaxed likewise, but on a k-mesh and with its symmetry kept. That widened the gap by 0.08 eV. DD-RSH-CAM's share of exact exchange falls from 100% at short range to 20% at long range, which is the inverse of the crystal's electronic permittivity, and is half way between at 0.4 Å.", "At each structure's end our DFT code searched for a lower electronic state, with the net spin free. The atoms were held in that search, so it can miss a state that is lower only once they have moved. For the states that count it found none more than 0.03 eV lower.", "Its levels in DD-RSH-CAM aren't settled, since not every run finished soundly.", "That puts (+5/+4) 3.68 eV, (+4/+3) 3.08 eV, (+3/+2) 2.27 eV, (+2/+1) 1.71 eV, (+1/0) 1.63 eV and (0/−2) 1.29 eV below HSE06's conduction-band bottom.", "These further numbers aren't settled. States at a charge of +5, −1 and −2 aren't counted, since in the hybrid even the atoms far from the defect moved a long way. States at a charge of −1, −3 and −4 aren't counted, since a rearrangement reached the far half of the cell before the hybrid's own relaxation. If they are counted, then by DD-RSH-CAM's own states, at +5, +4, +3, +2, +1, 0, −1, −2, −3 and −4, (+5/+4) lies 0.90 eV above the valence-band top, (+4/+3) lies 1.06 eV above the valence-band top, (+3/+2) lies 2.16 eV above the valence-band top, (+2/+1) lies 2.12 eV below the conduction-band bottom, (+1/0) lies 1.96 eV below the conduction-band bottom, (0/−4) lies 1.73 eV below the conduction-band bottom, the uncounted state at a charge of −1 misses being stable by 0.29 eV, the uncounted state at a charge of −3 misses being stable by 1.11 eV, the uncounted state at a charge of −1 misses being stable by 0.66 eV and the uncounted state at a charge of −2 misses being stable by 0.27 eV."]}, "run_times": ["HSE06 single point, with a search for lower states, in our DFT code, 2 runs (48 to 49 atoms): 151 to 215 s each on 8 vCPUs (AMD EPYC, Intel Xeon).", "HSE06 relaxation, with a search for lower states, in our DFT code, 16 runs (48 to 49 atoms): 140 to 1,957 s each on 8 vCPUs (AMD EPYC, Intel Xeon).", "HSE06 band edges of the host in our DFT code (12 atoms): 13 s on 16 vCPUs (AMD EPYC).", "HSE06 relaxation of the host's own cell in our DFT code (12 atoms): 64 s on 8 vCPUs (Intel Xeon).", "HSE06 band edges of the host in our DFT code (12 atoms): 73 s on 8 vCPUs (Intel Xeon).", "DD-RSH-CAM single point, with a search for lower states, in our DFT code (48 atoms): 201 s on 8 vCPUs (AMD EPYC).", "DD-RSH-CAM relaxation, with a search for lower states, in our DFT code, 14 runs (48 to 49 atoms): 189 to 6,584 s each on 8 vCPUs (AMD EPYC, Intel Xeon).", "DD-RSH-CAM band edges of the host in our DFT code (12 atoms): 32 s on 16 vCPUs (AMD EPYC).", "DD-RSH-CAM relaxation of the host's own cell in our DFT code (12 atoms): 380 s on 8 vCPUs (Intel Xeon).", "DD-RSH-CAM band edges of the host in our DFT code (12 atoms): 66 s on 8 vCPUs (AMD EPYC)."]}